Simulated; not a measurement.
{"formula": "AsPS3", "space_group": "Ima2", "property": "Bader charges", "method": {"name": "r²SCAN+rVV10, with Bader's analysis of the density", "program": "our DFT code", "known_error": "In our tests on over 100 crystals, our DFT code's and VASP's mean charges of an element differed by 0.01 e in the median, and by about 0.3 e at most, in perchlorates, where our DFT code's match a calculation with all the electrons."}, "notes": ["Sites are numbered by element in the order of the structure's list, and are given only where an element's atoms differ by 0.05 e or more.", "A Bader charge is not an oxidation state: in a salt it's usually smaller, and in an alloy it also counts how the atoms share the space.", "Our own script averages the atoms' charges, and gives any maximum of the density on a bond between two like atoms of a non-metal or metalloid to those atoms.", "The remaining notes are on the crystal's structure and ground state.", "The gap in r²SCAN+rVV10 is typically 20 to 30% too narrow, by our tests."], "values": {"mean_charges_e": {"As": 0.77, "P": 1.32, "S": -0.7}, "charges_of_unlike_sites_e": {"S1": -0.92, "S2": -0.59}, "mean_basin_volumes_Å3": {"As": 22.1, "P": 12.3, "S": 33.1}}, "structure": {"cell": {"a": 13.107, "b": 6.995, "c": 7.409}, "sites": [["As", "4b", 0.25, 0.0749, 0], ["P", "4b", 0.25, 0.0968, 0.4075], ["S", "4b", 0.25, 0.6023, 0.0879], ["S", "8c", 0.1278, 0.095, 0.2215]], "relaxed_in": "r²SCAN+rVV10", "starting_structure": "a calculated one from the Alexandria database"}, "ground_state": {"method": "r²SCAN+rVV10", "program": "our DFT code", "energy_above_hull_meV_per_atom": 155, "magnetic_order": "none"}, "notes_on_the_results": {"notes": ["The basins leave out 21% of the cell, where the density is under 0.001 electrons per bohr³."]}, "run_times": {"this_property": ["Our DFT code, r²SCAN+rVV10 single point with Bader charges (10 atoms, 135 k-points): 51 s on 4 vCPUs (Intel Xeon)."]}}